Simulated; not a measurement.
{"formula": "AgCrSe2", "space_group": "P6_3/mmc", "property": "magnetocrystalline anisotropy and orbital moments", "method": {"name": "r²SCAN with spin–orbit coupling, in the projected form, by second variation", "program": "dft", "known_error": "On insulators with first-row d³ or high-spin d⁵ ions in our tests, it missed the measured anisotropy by up to 0.35 meV per magnetic atom. On eight of those in the DFT code, second variation missed by up to 0.13 meV, which was half of that crystal's measured value, and gave the wrong sign for one with a tiny anisotropy. r²SCAN has no unique form for spins that can tilt. On 60 random magnets with small cells, in the DFT code but with older PAW data and coarser k-meshes, the spin–orbit part in its multicollinear form, which we trust less, differed from the projected form's by a median of 21%, and had the other sign for 6. In the projected form, second variation came within 10% of self-consistent runs for 56 of the 58 of those that had both."}, "notes": ["The anisotropy is for 0 K, and includes the dipolar energy. We haven't tested the orbital moments against measurements.", "The remaining notes are on the crystal's structure and ground state.", "The crystal lies 11 meV per atom above another structure of this formula, a measured one (COD 9012117) in space group R3m.", "r²SCAN can choose the wrong magnetic order, or give one to a crystal that really has none."], "caution": "Some of these results are doubtful; see the notes after them.", "structure": {"cell": {"a": 3.714, "c": 15.273}, "sites": [["Ag", "2c", "1/3", "2/3", 0.25], ["Cr", "2a", 0, 0, 0], ["Se", "4f", "1/3", "2/3", 0.0879]], "relaxed_in": "r²SCAN", "starting_structure": "a calculated one from the Alexandria database"}, "values": {"anisotropy_constant_MJ_per_m3": -0.24, "anisotropy_energy_meV_per_magnetic_atom": -0.14, "easy_plane_at_right_angles_to": "c", "direction_is_clear_of_the_known_error": false, "orbital_moments_μB": {"spins along c": {"Cr": 0.01, "Se": 0.006}, "spins along a": {"Cr": -0.009, "Se": 0.003}}}, "ground_state": {"method": "r²SCAN", "program": "dft", "energy_above_hull_meV_per_atom": 11, "magnetic_order": "antiferromagnetic"}, "notes_on_the_results": {"notes": ["In the calculated order, spins are parallel out to 7.43 Å, and opposed in all of the Cr–Cr pairs at 7.64 Å and in all at 8.49 Å. The real crystal's pattern can be another.", "Spin–orbit coupling is added to the collinear state by second variation. In r²SCAN the spin moments within atomic spheres are Cr ±2.88, Se ±0.08 μB. Without spin–orbit coupling, and on a rough k-mesh, the gap is about 0.9 eV.", "The spins come out lying in the plane at right angles to c. Along c they cost 0.137 meV per magnetic atom more, so K = −0.240 MJ/m³, to within about 0.001 from the k-points and their smearing. In our tests on insulators semilocal functionals have missed by as much as this K, so which direction is easiest is in some doubt.", "In meV per magnetic atom, the energy along a less that along c is made of −0.057 from spin–orbit coupling in second variation and −0.080 from the dipolar fields between the atoms (without a sample's shape). Half the change in each element's spin–orbit energy is Ag −0.005, Cr −0.129, Se +0.076. That splits what two elements cause together equally between them, and would add up to the first part if second order were exact.", "Orbital moments are means over a site's atoms, projected on orthogonalised (Löwdin) atomic orbitals, in second variation, and positive where parallel to the atom's spin.", "The dipolar part is summed over the spin density of the run without spin–orbit coupling. It leaves out each atom's field on itself, taking an atom to be all the points that lie nearest to it. With touching spheres as the atoms, it would be −0.079 meV per magnetic atom, in place of −0.080.", "In its projected form, r²SCAN sees the spin density only along the direction that is being tested, so a tilt of the spins away from that direction has no exchange field.", "The finest k-mesh has 1,024 points, with a smearing of 0.05 eV. The directions are compared by their free energies at that smearing. The PAW data and the cutoff, of 528 eV, are the defaults of the DFT code.", "The remaining notes are on the crystal's structure and ground state.", "Without a U, the gap in r²SCAN of a compound with moments on an open d shell can be several times too narrow."]}, "run_times": {"this_property": ["r²SCAN single point (8 atoms, 128 k-points, spin-polarised): 23 s on 4 vCPUs (Intel Xeon).", "NumPy and SciPy, dipolar sum over the spin density: 7 s on 4 vCPUs (Intel Xeon).", "r²SCAN single point with force-theorem magnetic anisotropy, continued from the converged state, 2 runs (8 atoms, 128 k-points, spin-polarised): 44 s and 2.0 min (1,024-point k-mesh for the non-self-consistent bands) on 4 vCPUs (Intel Xeon).", "Together these used 13 vCPU-minutes."]}}